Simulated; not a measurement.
{"fragment": "SiH2Br2", "formula": "SiH2Br2", "face": "ScSi(010)", "about": "Part of a network of reactions for the thermal atomic layer deposition of ScSi on itself. The slab was cut from the crystal at rev-vdW-DF2's lattice (a = 3.975, b = 9.870, c = 3.658 Å), and is 7.6 Å thick, with its lowest 50% of atoms held and Sc and Si outermost. In rev-vdW-DF2 it had the lowest surface energy of 26 endings of 9 low-index faces that aren't polar, each in its smallest cell, at chemical potentials midway between those of the film's equilibria with its two neighbouring solids. In rev-vdW-DF2's tests of this slab with Cl, CO and an adatom, a finer k-mesh than the energies' moved an energy of adsorption by up to 0.01 eV (0.6%), a wider cell (where the site was the same) by 0.007 eV (0.3%), and more held layers by 0.02 eV (1.1%), where the percentages are of those energies' mean size. Its low work function can bring the program's warning of density in the vacuum, but 7.5 Å more vacuum moved the energies of HN(CH₃)₂, CH₃ and Br by at most 0.001 eV (0.1% of their binding).", "method": "Plane-wave PAW DFT. rev-vdW-DF2 made the structures and vibrations, from starts that learned potentials proposed, and r²SCAN+rVV10, optB88-vdW and RPBE are single points on those structures. optB88-vdW is close kin to rev-vdW-DF2, so their agreement shows little, and RPBE has no dispersion, so it binds large fragments too weakly. A star marks what is adsorbed. Each fragment is alone in its cell on a clean face, where a film that grows is crowded and rough. Energies are electronic, with no zero-point energy unless they say so. The slab is Sc32Si32, with its lowest 32 atoms held, in a cell of 1.16 nm² by 25 Å, with a dipole correction. Its k-mesh is 2×2 shifted for structures and 3×3 for energies, which are extrapolated from a Gaussian smearing of 0.2 eV. Each energy had a search for lower electronic states. rev-vdW-DF2's also tested for a magnet, and the other methods have spin only where it found one. Free molecules and solids were relaxed in rev-vdW-DF2 too, in cells and meshes of their own, and each method has one cutoff for them and the slab. Atoms count as bonded within 1.22 times the sum of their covalent radii plus 0.1 Å, and hollows of different stacking aren't told apart. Wavenumbers are with the slab held still, so by the reduced mass the stretch of a bond to one of its atoms is too low, by up to about half where that atom is much the lighter.", "search": "The learned potential PET-MAD relaxed 112 starts, which were made by bringing the free molecule down onto the face, and as that could put its centre on the slab, 48 more that were docked. It then tried 64 changes to the lowest. Another learned potential relaxed 144 more starts. DFT relaxed 3 of the proposed structures.", "known_errors": ["Against 9 binding energies of H, O and small molecules on Ru, Rh and Ir, derived from measurements, the mean absolute error was 0.33 eV (29% of the mean size) in rev-vdW-DF2, 0.49 (43%) in r²SCAN+rVV10, 0.33 (29%) in optB88-vdW and 0.29 (25%) in RPBE. In rev-vdW-DF2, all of them were too strong. RPBE's error is mostly that of NH₃ and two alkanes, which it binds too weakly or not at all. In rev-vdW-DF2, 7 differences between them of over 0.2 eV (0.61 on average) were 25% off, and 100% had the right sign. So rev-vdW-DF2 missed our pass mark (0.2 eV and 25%, with differences under 50% off and 85% right in sign). Trends between faces are barely tested. No measured case had a halogen, a precursor or a large ligand, or was on Mo or a compound.", "A random 75 early fragments were searched again, about three times as hard and from another seed. In rev-vdW-DF2 that found a state over 0.1 eV lower (3% of a mean formation energy) in 6 of them, by at most 0.8 eV. The larger ones among them had had about 50 to 65 starts on PET-MAD, where later ones have 112."], "first_starts_that_became_something_else_on_PET-MAD": {"SiH2* + 2 Br*": 46, "SiH2Br* + Br*": 22}, "in_rev-vdW-DF2": {"bonded": "Br to 2 Sc (×2); Si to 2 Sc; H to 1 Sc", "bonds_to_the_slab_Å": {"Br1–Sc(s)": [2.72, 3.16], "Si2–Sc(s)": [2.8, 2.95], "H3–Sc(s)": [2.19], "Br5–Sc(s)": [2.77, 3.0]}, "own_bonds_Å": {"Br1–Si2": 2.78, "Si2–H3": 1.58, "Si2–H4": 1.51, "Si2–Br5": 2.78}, "bader_charge_e": -1.5, "bader_charges_e": {"Br1": -0.66, "Si2": 1.15, "H3": -0.69, "H4": -0.63, "Br5": -0.67}, "work_function_eV": {"clean": 2.93, "with_it": 3.9}, "d_band_centre_of_the_bonded_atoms_when_clean_eV": 1.38, "largest_move_of_a_slab_atom_Å": 0.22, "wavenumbers_cm-1": "17 43 59 86 93 118 123 151 190 414 619 720 1009 1670 2050", "poses_and_their_eV_above_it_on_the_structures_mesh": [["Br to 2 Sc (×2); Si to 2 Sc; H to 1 Sc", 0.0], ["Si to 2 Sc and 1 Si; H to 1 Sc (×2); Br to 2 Sc", 1.11]]}, "doubts": ["Some of these results are doubtful; see the notes after them."], "notes_on_the_results": {"doubts": ["In DFT 1 of its 3 starts didn't stay whole, and the lowest of those became SiH2Br* + Br*, so this minimum may be a high and short-lived one, whose energy is no guide to how strongly the face binds it."]}, "run_times": ["a search for a fragment's poses with the learned potential PET-MAD (69 atoms): 831 s on 16 vCPUs (Intel Xeon).", "relaxations with a learned potential, and not DFT (69 atoms): 17 s on one shared H100.", "rev-vdW-DF2 relaxation of a slab, 4 runs (64 to 69 atoms): 49 to 285 s each on 16 vCPUs (AMD EPYC, Intel Xeon).", "rev-vdW-DF2 single point on a slab, with a search for lower electronic states, 3 runs (64 to 69 atoms): 26 to 242 s each on 16 vCPUs (AMD EPYC, Intel Xeon).", "r²SCAN+rVV10 single point on a slab, with a search for lower electronic states, 2 runs (64 to 69 atoms): 99 to 139 s each on 16 vCPUs (AMD EPYC, Intel Xeon).", "optB88-vdW single point on a slab, with a search for lower electronic states, 2 runs (64 to 69 atoms): 34 to 65 s each on 16 vCPUs (AMD EPYC, Intel Xeon).", "RPBE single point on a slab, with a search for lower electronic states, 2 runs (64 to 69 atoms): 45 to 48 s each on 16 vCPUs (AMD EPYC, Intel Xeon).", "rev-vdW-DF2 force constants of an adsorbate by finite differences in the DFT code (69 atoms): 547 s on 16 vCPUs (Intel Xeon)."]}